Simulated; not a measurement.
{"formula": "BaO2", "space_group": "I4/mmm", "property": "the electronic and static permittivities, Born charges and optical vibrations at Γ", "method": {"name": "a repeat of the dielectric response, starting from the crystal as relaxed in r²SCAN", "program": "VASP 6.6.1", "run_in": "r²SCAN", "the_first_calculation_was_run_in": "r²SCAN", "as_run": ["VASP calculated the response to a field from finite fields, and the vibrations at Γ from displacements in r²SCAN, for the crystal as our DFT code relaxed it."], "by_quantity": ["birefringence: r²SCAN, of the electrons alone, at long wavelengths; in size", "refractive index: r²SCAN, of the electrons alone, at long wavelengths"], "the_first_calculation_in_general": "Perturbation theory gives the electronic permittivity and, except in most magnets, the Born charges. Where it can't take the ground state's functional, another stands in. Harmonic vibrations give the ions' part. Against measurements, r²SCAN's electronic permittivity was typically 5% off (HSE06's 2%), at worst 31% high or 66% low, and the top frequency 3%. Across 120 crystals, r²SCAN's static permittivity was typically 4% off below 20, and 21% above. Our DFT code gives the electrons' response and force constants. A repeat uses VASP. Our own scripts take slopes where runs give only forces or Berry phases, impose symmetry and sum rules, find the modes, and apply Gonze and Lee's formulas.", "caveats": ["VASP's response to a field is on a fixed k-mesh, and unlike our DFT code's has no test of its own error."]}, "notes": ["VASP calculated the response to a field from finite fields, and the vibrations at Γ from displacements in r²SCAN, for the crystal as our DFT code relaxed it.", "VASP's response to a field is on a fixed k-mesh, and unlike our DFT code's has no test of its own error. We set its finite fields up to 2.5 times as strong as those from which VASP warns of tunnelling."], "structure": {"cell": {"a": 3.81, "c": 6.858}, "sites": [["Ba", "2a", 0, 0, 0], ["O", "4e", 0, 0, 0.3921]], "relaxed_in": "r²SCAN", "starting_structure": "a measured one from the Crystallography Open Database"}, "values": {"electronic_permittivity": 3.35, "static_permittivity": 14.0, "refractive_index": 1.832, "birefringence": 0.068, "lowest_optical_vibration_at_Γ_in_cm⁻¹": 169, "highest_vibration_at_Γ_without_the_longitudinal_shift_in_cm⁻¹": 921, "highest_vibration_at_Γ_with_the_longitudinal_shift_in_cm⁻¹": 921}, "notes_on_the_results": {"notes": ["Electronic permittivity ε∞, with the ions held: 3.27 in the plane of a and b and 3.52 along c, with a mean of 3.35. Well below the gap and above the vibrations, the mean gives a refractive index of 1.832, and the birefringence is 0.068, with the higher index for a field along c.", "Born charges in e, as means over directions: Ba +2.85, O −1.43.", "Static permittivity, with the ions free and the cell held: 14.5 in the plane of a and b and 13.1 along c, with a mean of 14.0. Of the 10.7 that the ions add to the mean, 7.48 comes from the vibration at 169 cm⁻¹ (kinetic energy 81% O and 19% Ba) and 3.20 from that at 174 cm⁻¹ (81% O and 19% Ba). The polar vibrations' mean frequency, weighted by what each adds and taken over inverse squares, is 170 cm⁻¹.", "Optical vibrations at Γ, without the longitudinal shift, in cm⁻¹: 169* (×2), 174*, 179 (×2), 921. Those marked * are infrared-active. The lowest one's kinetic energy is 81% O and 19% Ba, and the highest one's 100% O. With the field that a long polar wave brings, the polar vibrations reach 355 cm⁻¹ at most, so the highest frequency is still the 921 of one that isn't polar."]}, "run_times": {"this_calculation": ["VASP, r²SCAN finite-field permittivity and Born charges with their ground state (3 atoms, 6×6×6 k-mesh): 8.6 min on 16 vCPUs (AMD EPYC).", "VASP, r²SCAN forces in one displaced cell for Γ phonons, 8 runs (3 atoms, 7×7×7 k-mesh): 20 to 28 s each on 16 vCPUs (AMD EPYC), summing to 3.2 min.", "Together these used 3.1 vCPU-hours."]}}